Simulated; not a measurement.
{"formula": "PbY2CdO6", "space_group": "R3", "property": "Bader charges", "method": {"name": "r²SCAN, with Bader's analysis of the density", "program": "our DFT code", "known_error": "In our tests on over 100 crystals, our DFT code's and VASP's mean charges of an element differed by 0.01 e in the median, and by about 0.3 e at most, in perchlorates, where our DFT code's match a calculation with all the electrons."}, "notes": ["A Bader charge is not an oxidation state: in a salt it's usually smaller, and in an alloy it also counts how the atoms share the space.", "Our own script averages the atoms' charges, and gives any maximum of the density on a bond between two like atoms of a non-metal or metalloid to those atoms.", "The values leave out spin–orbit coupling.", "The remaining notes are on the crystal's structure and ground state.", "The gap of an oxide of Zn, Cd, In or tetravalent Sn in r²SCAN is often half the real one."], "structure": {"cell": {"a": 5.735, "c": 15.122}, "sites": [["Pb", "3a", 0, 0, 0], ["Y", "3a", 0, 0, 0.2118], ["Y", "3a", 0, 0, 0.7104], ["Cd", "3a", 0, 0, 0.4894], ["O", "9b", 0.0133, 0.3106, 0.6061], ["O", "9b", 0.0502, 0.6729, 0.7694]], "relaxed_in": "r²SCAN", "starting_structure": "a calculated one from the Alexandria database"}, "values": {"mean_charges_e": {"Pb": 2.06, "Y": 2.25, "Cd": 1.29, "O": -1.31}, "mean_basin_volumes_Å3": {"Pb": 14.6, "Y": 12.8, "Cd": 15.3, "O": 14.7}}, "ground_state": {"method": "r²SCAN", "program": "our DFT code", "energy_above_hull_meV_per_atom": 38, "magnetic_order": "none"}, "run_times": {"this_property": ["Our DFT code, r²SCAN single point with Bader charges (10 atoms, 320 k-points): 31 s on 4 vCPUs (Intel Xeon)."]}}